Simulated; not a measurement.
{"formula": "FeAlF5", "space_group": "Immm", "property": "altermagnetism and spin splitting", "method": {"name": "r²SCAN+U (U = 2.5 eV on Fe)", "program": "dft", "known_error": "Its classing of a given order agreed with a second analysis for all 137 antiferromagnets in our tests, so it is as sure as the calculated order and structure."}, "notes": ["These values belong to the calculated collinear order, which may well not be the real one, and another order would have others.", "The remaining notes are on the crystal's structure and ground state.", "In our tests on five chlorides and bromides, the gap in r²SCAN with a U was up to 1.5 eV too narrow. We have tested no fluoride, whose gap may be several eV too narrow.", "r²SCAN+U can choose the wrong magnetic order, or give one to a crystal that really has none."], "values": {"is_altermagnet": false, "largest_spin_moment_within_a_sphere_μB": 3.42}, "structure": {"cell": {"a": 3.563, "b": 6.206, "c": 7.476}, "sites": [["Fe", "2a", 0, 0, 0], ["Al", "2c", 0.5, 0.5, 0], ["F", "2d", 0.5, 0, 0.5], ["F", "4h", 0, 0.2926, 0.5], ["F", "4i", 0, 0, 0.2605]], "relaxed_in": "r²SCAN+U (U = 2.5 eV on Fe)", "starting_structure": "a measured one from the Crystallography Open Database"}, "ground_state": {"method": "r²SCAN+U", "program": "dft", "energy_above_hull_meV_per_atom": 15, "magnetic_order": "antiferromagnetic"}, "notes_on_the_results": {"notes": ["In the calculated order, spins are opposed in all of the Fe–Fe pairs at 3.56 Å. The real crystal's pattern can be another.", "It isn't an altermagnet, since a translation takes one spin's atoms to the other's, which makes the two spins' bands the same at every k-point. None of the orders that were searched is one."]}}